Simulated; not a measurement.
{"formula": "UBr2Cl", "space_group": "Cmcm", "property": "magnetic ground state among collinear orders", "method": {"name": "r²SCAN+rVV10", "program": "dft", "known_error": "On compounds of Ce, Yb and the actinides in our tests, it told rightly whether a magnet has a net moment or is an antiferromagnet in 29 of 41, and gave moments to 30 of 43 that have no magnetic order. Its competing phases and elements may have used any of our builds. Put on one zero, their energies agreed within 0.13 meV per atom in nine of ten, but about one magnetic run in fifty ended in another state."}, "notes": ["The moments are spins alone, and a site's is that within a sphere whose radius is about 0.4 of its atom's shortest bond.", "The values with spin–orbit coupling rest on a further run, with no atom moved and the spins started along c. All the others leave it out. A small change in an actinide's spin doesn't show that the coupling matters little.", "A partly filled 5f shell has several states in r²SCAN, and a calculation can end in one that is up to 0.1 eV per atom above the lowest, with another gap and another ranking of the magnetic orders.", "The moments on uranium are the spins alone, without the orbital moment, which opposes the spin and is usually as large or larger. The real moments on uranium, and their order, may be quite different, or they may vanish.", "r²SCAN puts the filled 5f levels of uranium too high and the empty ones too low, so the real gap may be much wider than r²SCAN's, as it was by 1.5 to 2 eV in our tests of three dioxides.", "With spin–orbit coupling a gap in r²SCAN+rVV10 is usually too narrow, so it needn't be nearer the real one than the gap without."], "caution": "Some of these results are doubtful; see the notes after them.", "structure": {"cell": {"a": 4.071, "b": 12.448, "c": 9.111}, "sites": [["U", "4c", 0, 0.24, 0.25], ["Br", "8f", 0, 0.14, 0.5634], ["Cl", "4c", 0, 0.5892, 0.25]], "relaxed_in": "r²SCAN+rVV10", "starting_structure": "a calculated one from the Open Quantum Materials Database"}, "values": {"magnetic_order": "ferromagnetic", "kind_of_order_is_decided_in_this_method": false, "net_moment_μB_per_formula_unit": 3.0, "magnetisation_T": 0.3, "site_moments_μB": {"U": 2.68}, "with_spin_orbit": {"sizes_of_spin_moments_μB": {"U": 2.58}, "net_spin_moment_μB_per_formula_unit": 2.9}, "without_it_on_the_same_k_points": {"sizes_of_spin_moments_μB": {"U": 2.68}, "net_spin_moment_μB_per_formula_unit": 3.0}, "list_of_orders": [{"order": "parallel spins", "energy_meV_per_magnetic_atom": 0}, {"order": "spins opposed in none of the U–U pairs at 4.07 Å, none at 5.00 Å and all at 6.55 Å", "energy_meV_per_magnetic_atom": 0.2}, {"order": "spins opposed in none of the U–U pairs at 4.07 Å, half at 5.00 Å and none at 6.55 Å", "energy_meV_per_magnetic_atom": 2.0}, {"order": "spins opposed in none of the U–U pairs at 4.07 Å, half at 5.00 Å and all at 6.55 Å", "energy_meV_per_magnetic_atom": 2.1}, {"order": "spins opposed in all of the U–U pairs at 4.07 Å, half at 5.00 Å and half at 6.55 Å", "energy_meV_per_magnetic_atom": 6.7}]}, "ground_state": {"method": "r²SCAN+rVV10", "program": "dft", "energy_above_hull_meV_per_atom": 10}, "notes_on_the_results": {"notes": ["By their coarse meshes of k-points, the list's energies can be several meV off.", "The magnetic order is undecided, since the lowest states are too close to rank with confidence. One of them has opposed spins and no net moment, and the values are for another.", "This is the lowest state found from 14 collinear starts. The list's distances and energies, per U, are from rougher runs with fewer k-points, on the structure relaxed from parallel spins. With the full k-points, and relaxed only where that promised a gain, the best other state lies 0.3 meV per U higher. The gap depends on the order: in r²SCAN+rVV10 and on the same k-points, another state, with opposed spins and no net moment, has a gap that is 0.16 eV wider. In the rougher runs, an opposed order at +2.4 meV per U has a gap in r²SCAN+rVV10 that is 0.42 eV wider than parallel spins'. The list leaves out further states, from +2.4 up."]}}